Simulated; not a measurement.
{"formula": "SrMgPd", "space_group": "Pnma", "property": "vacancy", "of": {"defect": "Sr vacancy", "ends_as": "Mg on Sr's site beside a vacancy of Mg", "charge": 0}, "method": {"name": "r²SCAN supercell, relaxed in a fixed cell", "program": "dft", "known_error": "In 25 pure metals the vacancy's energy was 0.3 eV from the measured one on average and up to 1.1 eV off; no alloy or metallic compound was checked, and of magnetic compounds only two oxides, whose O vacancies were 0.3 and 0.9 eV too high."}, "notes": ["It is in a supercell of 48 atoms that repeats every 11.7 Å.", "In the compound the chemical potential of Sr is at most its element's, and wherever it is lower, the vacancy costs less by as much."], "structure": {"cell": {"a": 7.646, "b": 4.453, "c": 8.794}, "sites": [["Sr", "4c", 0.0292, 0.25, 0.1782], ["Mg", "4c", 0.135, 0.25, 0.5593], ["Pd", "4c", 0.2797, 0.25, 0.8814]], "relaxed_in": "r²SCAN", "starting_structure": "a calculated one from the Materials Cloud three-dimensional crystals database, as copied in the data set Massive Atomic Diversity"}, "values": {"formation_energy_with_its_atom_put_in_its_element_eV": 1.83, "the_same_with_no_atom_moved_eV": 2.44, "element_as": "fcc Sr (space group Fm-3m, ferromagnetic in r²SCAN, unlike the real metal; the moments lower that metal by about 8 meV per Sr atom)", "change_of_net_moment_muB": 0.0}, "ground_state": {"method": "r²SCAN", "program": "dft", "energy_above_hull_meV_per_atom": 0, "magnetic_order": "none"}, "notes_on_the_results": {"notes": ["Relaxing moves the nearest atoms: 5 Pd by between 0.12 Å inwards and 0.04 Å outwards; 6 Mg by 0.09 to 3.38 Å inwards. That counts only the distance from the site, and the whole move is up to 3.94 Å. One Mg atom moves into the empty site and leaves its own, so the defect is an antisite beside a vacancy of Mg. The distances that shorten by 0.4 Å or more, to under 3.6 Å, are 2 Mg–Pd from 6.33 to 2.92 Å, 1 Mg–Pd from 4.96 to 3.02 Å, 1 Mg–Mg from 6.65 to 3.21 Å, 2 Mg–Mg from 6.10 to 3.30 Å and 2 Mg–Mg from 5.23 to 3.40 Å.", "The final run's finer k-points raised the vacancy's energy by 0.09 eV, which is included. A learned potential (PET-OMat) gave DFT its first guess, and found no other low minimum by pushing the atoms around this vacancy. The potential also relaxed nearby atoms of other elements into the empty site. Only its lowest result was a further starting structure for DFT, with one Mg moved in from 3.7 Å away. That led to the lowest form. A form with the site still empty could persist behind a barrier, which wasn't calculated. Such a search can miss a still lower form. Also relaxed: the same site from its first guess, 0.35 eV higher (its largest move is Mg's 0.25 Å)."]}, "run_times": {"this_property": ["The learned potential PET-OMat, relaxations of a supercell with a vacancy (47 atoms, 1 defect position): 28 s on 16 vCPUs (AMD EPYC).", "r²SCAN relaxation in a fixed cell (47 atoms, 16 k-points, 4 steps): 41 s on 16 vCPUs (AMD EPYC).", "r²SCAN single point, 5 runs: from 15 s (12 atoms, 500 k-points) to 2.4 min (47 atoms, 5×5×5 k-mesh) on 16 vCPUs (AMD EPYC), summing to 5.7 min.", "r²SCAN single point (12 atoms, 64 k-points): 12 s on 4 vCPUs (AMD EPYC).", "r²SCAN relaxation in a fixed cell, 2 runs (16 k-points): 7.7 min (48 atoms, 5 steps) and 12 min (47 atoms, 4 steps) on 4 vCPUs (Intel Xeon).", "r²SCAN single point, 2 runs (47 atoms, 16 k-points, spin-polarised): 3.2 to 9.8 min each on 4 vCPUs (Intel Xeon).", "r²SCAN single point (47 atoms, 5×5×5 k-mesh): 9.0 min on 16 vCPUs (Intel Xeon).", "Together these used 6.4 vCPU-hours.", "Its runs, timed or not, include those on the perfect crystal, but not any shared ones behind its element's energy.", "Besides those, the learned potential PET-OMat, relaxations with an atom of another element moved into the empty site: 5 min on 16 vCPUs (AMD EPYC), for 64 vacancies at once."]}}